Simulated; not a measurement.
{"title": "On bare CuO(111), SiCl₄ converts the oxide: one Cu atom leaves with Cl ligands, and the rest of the reagent stays", "sort": "conversion", "process": "A model of a step in thermal atomic layer etching. Materials and reagents are varied systematically, so this pair needn't be a known or workable etch.", "surface": "bare CuO(111). The reacting atom is one of the top Cu atoms, chosen for its low coordination. It starts with 3 O as neighbours.", "notation": "Each energy is that of its equation's right side less the left, so it's negative where energy is released. What isn't in square brackets is a gas.", "series": [{"series": "On oxides, SiCl₄ converts the oxide: a metal atom leaves with Cl ligands, and the rest of the reagent stays", "what_changes": "the surface", "here": "bare CuO(111)"}, {"series": "On bare CuO(111), a reagent converts the oxide: one Cu atom leaves with Cl ligands, and the rest of the reagent stays", "what_changes": "the reagent", "here": "SiCl₄"}, {"series": "On bare CuO(111), MCl₄ converts the oxide: one Cu atom leaves with Cl ligands, and the rest of the reagent stays", "what_changes": "the central atom M", "here": "Si"}], "method": {"slab": "The slab was cut from the crystal, at r²SCAN+rVV10's lattice, as a stoichiometric and nonpolar one whose ending the learned potential PET-MAD chose. Both its sides were relaxed in r²SCAN+rVV10 before its lowest atoms were held. Its ions start in high spin, in an antiferromagnetic order. The searches for lower electronic states keep that order, and no Hubbard U is used. For this record DFT relaxed all but the 32 held atoms of the slab's 128 (Cu₆₄O₆₄), in a periodic cell of 11.49 by 12.90 Å at 111° (1.39 nm²) that is 27.5 Å high.", "dft": "Plane-wave PAW DFT in our DFT code, with a cutoff of 570 eV (around which the plane waves fade out), a 2×2 mesh of k-points shifted from Γ by 0.5 and 0.5 of a step, Gaussian smearing of 0.02 eV and a dipole correction. Each gas is one molecule in a box, at the same cutoff. Structures were converged on r²SCAN+rVV10's own forces, to 0.03 eV/Å unless a doubt says otherwise, by our optimiser, in which a learned potential only chooses the next point. Each energy is then a single point with a search for lower electronic states, magnetic ones included. The values in HSE06-D3(BJ), rev-vdW-DF2 and RPBE are such single points on r²SCAN+rVV10's structures, and not those methods' own minima or saddles. RPBE has no dispersion term, so can put a state that dispersion binds, as it does a large adsorbed molecule, far too high.", "search": "Each changed surface was searched with the potential PET-MAD-S 1.6, learned from r²SCAN without spin, with D3(BJ) added, in 480 relaxations from random starts, short hot dynamics, ligands placed anew and hops of anions. The lowest forms were then annealed and ranked again by a second learned potential, for further starts. Only forms in which every ligand is whole and bonded to some metal atom or the new centre, and no other metal atom has moved by over 1.6 Å, were counted. Those counts include a deeper search, from new starts and with more moves of anions, for the surface with 1 Si in place of its Cu atom, and 2 Cl adsorbed. Molecules' shapes and spins were searched with the learned potential OrbMol-v2. DFT relaxed the lowest one or few of each, and its own lowest is given. A lower form may exist."}, "known_errors": ["This sort of step hasn't been checked against measurements on surfaces.", "A search with twice the effort and another seed led DFT to a form of one of the changed surfaces over 0.1 eV lower in 11 of 46 repeated cases (by up to 1.33 eV). Those repeats were made without any deeper search. On halides, slabs with 1.5 to 2.1 times the atoms changed 12 cases' energies by 0.076 eV on average (2.1% of their mean size), and by at most 0.22. VASP, on the same structures and where it found the same total moments, changed 26 cases' energies by 0.035 eV on average (1.3% of their mean size), and by at most 0.18. A finer k-mesh changed 24 cases' energies by 0.007 eV on average (0.2% of their mean size), and by at most 0.08.", "With two or more ligands on the atom, one search alone can miss a far lower form. ", "Molecules and crystals passed our check of the changes between like cases, against measured or tabulated enthalpies, which include the vibrations that these energies lack. r²SCAN+rVV10's mean errors, with their shares of the enthalpies' mean size, were 0.17 eV (5%) for 19 sublimations of halides, 0.10 eV (9%) for 13 gaseous dimers and adducts, 0.31 eV (33%) for 9 gas reactions that each exchange two to four F for Cl (half of it from InF₃ alone) and 0.33 eV (35%) for 4 reactions that form gaseous acetylacetonates. In the first two groups its values mostly lie above the enthalpies. On r²SCAN+rVV10's structures the four shares were 4, 8, 50 and 52% in HSE06-D3(BJ); 11, 10, 39 and 46% in rev-vdW-DF2; 43, 42, 41 and 53% in RPBE; 4, 5, 35 and 24% in ωB97M-V.", "Energies are electronic ones, extrapolated to no smearing, with no zero-point, thermal or entropy terms and no spin–orbit coupling. They hold for this slab and coverage, and the slab's size wasn't varied for this case.", "These are differences between minima. No barrier was calculated, nor any decomposition of the ligands, and each gas is the one written molecule, though some would condense or form larger ones.", "A conversion counts from the free reagent and the bare surface, so it includes the binding of all that stays. The merely adsorbed reagent may lie far lower, so a negative value doesn't show that the oxide is etched."], "doubts": ["r²SCAN+rVV10 makes CuO's cell 10% shorter along a and 14% longer along b than measured (Crystallography Open Database, 7212242), and the slab has that lattice.", "Some of these results are doubtful; see the notes after them."], "values": [{"quantity": "energy of the conversion", "definition": "[the starting surface] + SiCl₄ → [the surface with 1 Si in place of its Cu atom, and 2 Cl adsorbed] + CuCl₂", "eV": {"r²SCAN+rVV10": -2.12, "HSE06-D3(BJ)": -1.85, "rev-vdW-DF2": -1.66, "RPBE": -1.37}, "agreement": "The 3 methods with dispersion agree on the sign, and span 0.46 eV, or 22% of r²SCAN+rVV10's value. RPBE, without dispersion, has the same sign as r²SCAN+rVV10."}], "notes": ["For the surface with 1 Si in place of its Cu atom, and 2 Cl adsorbed, a form whose total moment is 2 μB smaller lies only 0.15 eV higher in r²SCAN+rVV10. The other methods didn't calculate it.", "In the converted surface, 1 of the surface's own O has changed site. That state's energy includes this, on which the methods can differ much.", "In RPBE and rev-vdW-DF2 a slab has next to no gap where r²SCAN+rVV10 gives it one, so those values are less sure.", "rev-vdW-DF2's values are less sure, since the program warned of the starting surface, the surface with 1 Si in place of its Cu atom, and 2 Cl adsorbed and CuCl₂ (changed order, unconfirmed state, fractionally occupied shell).", "In rev-vdW-DF2 the atoms' moments differ much from r²SCAN+rVV10's in the starting surface and the surface with 1 Si in place of its Cu atom, and 2 Cl adsorbed.", "RPBE's values are less sure, since the program warned of the starting surface, the surface with 1 Si in place of its Cu atom, and 2 Cl adsorbed and CuCl₂ (changed order, lower energy magnetic state, unconfirmed state, changed orbitals).", "In RPBE the atoms' moments differ much from r²SCAN+rVV10's in the starting surface and the surface with 1 Si in place of its Cu atom, and 2 Cl adsorbed."], "states": {"about": "All of these are r²SCAN+rVV10's, unless a key names another method. An atom's number is its place in the cell, and a bonded neighbour is any atom within about 1.3 times the sum of the covalent radii. Atoms' moments are Hirshfeld's. A slab's gap and edges are those of the whole thin slab at its k-points, surface states and underside included, so they aren't the material's own. Those points omit Γ, so they can overstate even the slab's gap, and serve only to compare states. Where a molecule has no bound empty level, its LUMO is a state of its box. The dipole is the whole cell's, and is positive where its positive end is on top. Numbers differ from state to state. Positions are those of the reacting atom, its ligands and their bonded neighbours, or of the atoms around a vacancy, with the vacuum along +z.", "each": [{"state": "the starting surface", "formula": "Cu₆₄O₆₄", "bonded_neighbours_Å": {"Cu60": "O120 1.81, O112 1.90, O100 1.93"}, "bonds_that_tie_it_to_the_surface_Å": {"Cu60": [1.81, 1.9, 1.93]}, "bader_charges_e": {"Cu60": 0.99}, "moments_muB": {"cell": 0.0, "Cu60": 0.51, "sizes on the other Cu": "0.51 to 0.57"}, "gap_eV": {"r²SCAN+rVV10": 0.4, "HSE06-D3(BJ)": 2.13}, "band_edges_from_the_vacuum_eV": {"r²SCAN+rVV10": {"highest_filled": -5.41, "lowest_empty": -5.01}, "HSE06-D3(BJ)": {"highest_filled": -6.24, "lowest_empty": -4.11}}, "dipole_e_Å": 0.0, "positions_Å": "Cu60 -0.82 9.62 13.59; O100 -0.86 9.41 11.67; O112 -0.52 11.47 13.26; O120 -1.07 7.91 14.11"}, {"state": "SiCl₄", "formula": "SiCl₄", "bonded_neighbours_Å": {"Si1": "Cl3 2.02, Cl2 2.02, Cl5 2.02, Cl4 2.02"}, "bader_charges_e": {"Si1": 3.03, "Cl5": -0.76}}, {"state": "the surface with 1 Si in place of its Cu atom, and 2 Cl adsorbed", "formula": "Cu₆₃SiO₆₄Cl₂", "other_starts_relaxed_by_dft_lie_higher_by_eV": [0.0, 0.14, 0.15], "bonded_neighbours_Å": {"Si128": "O119 1.59, O118 1.62, O111 1.67, O99 1.70"}, "bonds_that_tie_it_to_the_surface_Å": {"Si128": [1.59, 1.62, 1.67, 1.7]}, "ligands'_bonds_to_metal_atoms_Å": ["Cl: Cl129–Cu36 2.29, Cl129–Cu61 2.25", "Cl: Cl130–Cu48 2.27, Cl130–Cu54 2.29"], "bader_charges_e": {"Si128": 3.29, "Cl129": -0.53, "Cl130": -0.52, "sum over the ligands": -1.06}, "moments_muB": {"cell": -3.0, "Si128": 0.0, "sizes on the other Cu": "0.01 to 0.58"}, "gap_eV": {"r²SCAN+rVV10": 0.33, "HSE06-D3(BJ)": 1.26}, "band_edges_from_the_vacuum_eV": {"r²SCAN+rVV10": {"highest_filled": -5.93, "lowest_empty": -5.61}, "HSE06-D3(BJ)": {"highest_filled": -6.49, "lowest_empty": -5.23}}, "dipole_e_Å": -0.42, "positions_Å": "Cu36 4.76 9.64 13.69; Cu48 -1.23 3.80 13.70; Cu54 1.34 3.60 13.69; Cu61 2.16 9.81 13.67; O99 -0.81 9.37 11.82; O111 -0.54 11.19 13.47; O118 0.59 8.71 14.04; O119 -2.00 8.84 14.16; Si128 -0.72 9.52 13.51; Cl129 3.43 10.06 15.51; Cl130 0.08 4.16 15.52"}, {"state": "CuCl₂", "formula": "CuCl₂", "bonded_neighbours_Å": {"Cu1": "Cl2 2.03, Cl3 2.03"}, "bader_charges_e": {"Cu1": 0.87, "Cl2": -0.43, "Cl3": -0.43}, "moments_muB": {"molecule": 1.0, "Cu1": 0.49, "Cl2": 0.26, "Cl3": 0.26}, "homo_lumo_gap_eV": {"r²SCAN+rVV10": 0.42, "HSE06-D3(BJ)": 2.12}, "positions_Å": "Cu1 8.01 8.00 8.50; Cl2 8.11 8.08 6.47; Cl3 7.90 7.93 10.53"}]}, "notes_on_the_results": {"doubts": ["In the surface with 1 Si in place of its Cu atom, and 2 Cl adsorbed, the moment of Cu55 (now -0.0 μB) has changed size, so electrons have moved or paired, which the equation doesn't show.", "The program warned of the electronic state or energy of the surface with 1 Si in place of its Cu atom, and 2 Cl adsorbed (changed order, unconfirmed state)."]}, "run_times": ["r²SCAN+rVV10 relaxation in our DFT code, with the learned potential PET-MAD choosing the steps, 5 runs (128 to 130 atoms): 198 to 2,337 s each on 32 vCPUs (AMD EPYC, Intel Xeon).", "r²SCAN+rVV10 single point in our DFT code, with a search for lower electronic states, 5 runs (128 to 130 atoms): 433 to 2,971 s each on 32 vCPUs (AMD EPYC, Intel Xeon).", "search for low forms with the learned potential PET-MAD and D3(BJ), 4 runs (129 to 130 atoms): 1,378 to 3,234 s each on 16 vCPUs (AMD EPYC, Intel Xeon).", "search for low forms with the learned potential PET-MAD and D3(BJ) (128 atoms): 2,122 s on 32 vCPUs (AMD EPYC).", "rev-vdW-DF2 single point in our DFT code, with a search for lower electronic states, 2 runs (128 to 130 atoms): 1,757 to 2,603 s each on 32 vCPUs (AMD EPYC).", "RPBE single point in our DFT code, with a search for lower electronic states, 2 runs (128 to 130 atoms): 2,203 to 3,033 s each on 32 vCPUs (AMD EPYC, Intel Xeon).", "HSE06-D3(BJ) single point in our DFT code, with a search for lower electronic states (128 atoms): 51 s on one H100.", "search for a molecule's low forms with the learned potential OrbMol-v2, 2 runs (3 to 5 atoms): 11 to 13 s each on 8 vCPUs (AMD EPYC).", "r²SCAN+rVV10 relaxation of a molecule in our DFT code, with the learned potential OrbMol-v2 choosing the steps, 2 runs (3 to 5 atoms): 17 to 60 s each on 16 vCPUs (AMD EPYC).", "r²SCAN+rVV10 single point of a molecule in our DFT code, with a search for lower electronic states, 2 runs (3 to 5 atoms): 31 to 78 s each on 8 vCPUs (AMD EPYC).", "rev-vdW-DF2 single point of a molecule in our DFT code, with a search for lower electronic states, 2 runs (3 to 5 atoms): 20 to 66 s each on 8 vCPUs (AMD EPYC).", "RPBE single point of a molecule in our DFT code, with a search for lower electronic states, 2 runs (3 to 5 atoms): 10 to 74 s each on 8 vCPUs (AMD EPYC).", "HSE06-D3(BJ) single point of a molecule in our DFT code, with a search for lower electronic states (5 atoms): 25 s on 8 vCPUs (AMD EPYC).", "ωB97M-V single point of a molecule in our DFT code, with a search for lower electronic states (5 atoms): 87 s on 8 vCPUs (AMD EPYC).", "anneals by molecular dynamics, and relaxations with a learned potential, and not DFT (130 atoms): 109 s on one shared H100.", "HSE06-D3(BJ) single point in our DFT code, with a search for lower electronic states (130 atoms): 56 s on one H200.", "HSE06-D3(BJ) single point of a molecule in our DFT code, with a search for lower electronic states (3 atoms): 17 s on one H200.", "ωB97M-V single point of a molecule in our DFT code, with a search for lower electronic states (3 atoms): 19 s on one H200."]}